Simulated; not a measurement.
{"formula": "La6WO12", "space_group": "R-3", "property": "point defect", "of": {"defect": "F on O's site", "site": ["O", "18f", 0.0372, 0.8095, 0.4045]}, "method": {"name": "r²SCAN supercell at one k-point, searched from several starting structures in PBEsol, corrected for its size, and set against HSE06's band edges", "program": "VASP 6.6.1, with our DFT code for the band edges and the permittivity, and pydefect 0.10.1 for the correction", "known_error": "Twenty donors' levels were 0.15 eV from measured ones on average, but the seven deeper than 0.1 eV were 0.4 off and the worst 1.4; formation energies were 0.5 eV off for Schottky and Frenkel pairs, nearly all in halides, and a like calculation of neutral oxygen vacancies was 0.8 eV off."}, "notes": ["Charges from +1 to −1 were calculated, in a supercell of 57 atoms whose images lie 9.9 Å apart. There, at one mean-value k-point, away from Γ, VASP relaxed eleven defect structures with PBEsol, and then, with r²SCAN, the best at each charge that the defect held. A relaxation stops, often at its first step in the second functional, once it is predicted to gain under 4 meV more in the first or 8 meV in the second, and that gain is counted. One that runs out of steps may have up to 50 meV left. The size correction (after Kumagai and Oba) uses a static permittivity of 20 to 29 by axis. Of two sites it is on the one that is lowest at a charge of +1, by 0.13 eV in PBEsol. Its other charges were started only there, and on another site its levels may differ.", "The band edges are HSE06's, by our DFT code, 4.6 eV apart. Aligned by the mean electrostatic potential, HSE06's valence-band top lies 0.66 eV below r²SCAN's, and its conduction-band bottom 0.42 eV above r²SCAN's, whose gap is 3.49 eV with the supercell's settings. These values leave out spin–orbit coupling, which narrows the ground state's gap by 0.10 eV. Unless it is said below, a deep level stays put while those edges move, so its depth changes by that edge's shift.", "Only the nearest neighbours are listed, so longer bonds may be left out.", "The remaining notes are on the crystal's structure and ground state.", "In a wide-gap oxide of Ti, V, Nb, Ta, Mo or W, the gap in r²SCAN is typically 0 to 15% below the measured edge of absorption, by our tests."], "caution": "Some of these results are doubtful; see the notes after them.", "structure": {"cell": {"a": 10.305, "c": 9.935}, "sites": [["La", "18f", 0.0477, 0.7916, 0.6487], ["W", "3a", 0, 0, 0], ["O", "18f", 0.0372, 0.8095, 0.4045], ["O", "18f", 0.04, 0.8649, 0.8937]], "relaxed_in": "r²SCAN", "starting_structure": "a calculated one from the Alexandria database"}, "values": {"stable_charges": null, "transition_levels": null, "formation_energy_with_fermi_level_at_valence_band_top_eV": null, "formation_energy_with_fermi_level_in_mid_gap_eV": null}, "ground_state": {"method": "r²SCAN", "program": "our DFT code", "energy_above_hull_meV_per_atom": 0, "magnetic_order": "none"}, "notes_on_the_results": {"notes": ["The defect's levels aren't settled, since at a charge of 0 a run didn't finish or didn't settle.", "The study goes on without counting those runs of the defect, so none of the numbers below is settled. As the Fermi level rises through the gap, the defect's charge goes from +1 to 0. (+1/0) lies 3.51 eV above the valence-band top and 1.06 eV below the conduction-band bottom: its electron traps itself on a single W (one with 6 O neighbours). That comes from the closed shell's own orbital, counted from the band edge, which avoids the self-interaction that spreads such a carrier. This level moves with that edge, so HSE06's shift is no part of its depth.", "At a charge of +1, it has 4 La at 2.42 to 2.59 Å and 3 O at 2.77 to 2.84 Å, where O had 4 La at 2.33 to 2.44 Å and 3 O at 2.84 to 2.89 Å. At a charge of 0 the defect has the trapped electron. 72% of its orbital is on one W. The W's 6 bonds to O, of 1.94 to 1.97 Å, lengthen by between 0.03 and 0.08 Å.", "Formation energy, not settled: −0.52 eV with the Fermi level in mid-gap (−2.80 eV at the valence-band top and 0.70 eV at the conduction-band bottom), under the conditions of growth that favour the defect most, with chemical potentials, counted from the elements at 0 K, of −5.02 eV for F and −3.64 eV for O, in equilibrium with elemental W and solid LaOF from the Materials Project. Where the energy is below zero, the defect would form until it had moved the Fermi level.", "At a charge of 0 the defect can capture a hole from the valence-band top, which frees 3.51 eV. Its luminescence isn't settled, since its levels aren't, so these numbers are only for information. The atoms then move, by 1.4 amu^½ Å in mass-weighted distance, and give 0.88 eV to phonons, so the emission peaks at 2.63 eV. Of that relaxation, 0.32 eV is the correction for the cell's size, mostly for the ions' polarisation beyond it. The motion and its forces are only those within the cell. By the forces that set off that motion, the phonons' mean energy is 72 meV, and so the Huang–Rhys factor is 12. That makes the band 0.59 eV wide at half its height in the cold, and 0.63 eV at 300 K. The two states' parabolas cross 2.0 eV up, which is the classical barrier to capture without light. Any error in HSE06's gap passes into these energies.", "At a charge of −1 the extra electrons spread widely from each of the search's usual starting structures that settled in PBEsol, whose conduction band lies too low. A DX centre isn't ruled out."]}, "run_times": {"this_property": ["Our DFT code, r²SCAN single point (19 atoms, 54 k-points): 10 s on 4 vCPUs (AMD EPYC).", "Our DFT code, HSE06 single point with band energies (19 atoms, 3×3×3 k-mesh, bands at 3 k-points): 98 s on 16 vCPUs (AMD EPYC).", "Our DFT code, r²SCAN single point with band energies (19 atoms, 81 k-points, bands at 4 k-points): 17 s on 4 vCPUs (AMD EPYC).", "Our DFT code, r²SCAN DFPT Γ-point phonons, permittivity and Born charges with their ground state (19 atoms, 54 k-points, further k-points of its own for the field's response): 55 s on 16 vCPUs (AMD EPYC).", "pydefect, finite-size charge corrections, 18 runs: 2 to 4 s each on 4 vCPUs, summing to 42 s.", "Its runs, timed or not, include those on the perfect crystal, and any on an element, but not those behind its hull of competing phases."]}}